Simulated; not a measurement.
{"formula": "CrFe3Rh4", "space_group": "P4/mmm", "property": "orbital make-up of the electronic states", "method": {"name": "r²SCAN, with Löwdin's projections of the states", "program": "our DFT code", "known_error": "In our tests on 61 crystals, our DFT code and VASP agreed within 0.05 eV on a centre and 1 point on a share nine times in ten, but another choice of orbitals often changes a share by 10 to 60% of itself, and typically moves a centre by 0.1 eV, or by 0.3 for an early metal's d and 0.7 for a metal's p."}, "notes": ["Our DFT code projects the states on free atoms' orbitals, made orthogonal by Löwdin's method, and our own script averages over energy, so counts and shares are approximate.", "A shell's centre is the mean energy of the middle 80% of its filled states, over all its element's atoms, and its marks are the means around their 10% and 90% points. Its count includes its share of the bonds, so a formally empty shell has one too.", "Energies are from the Fermi level, and states are counted down to −12 eV, or −17 for Cr 3d. A shell may have gaps between its marks, so its centre is a mean and needn't be a level. Weight in a distant band can pull a mark far out, and the centre too.", "Densities of states are of both spins, and are converged to about 5%, except beside narrow peaks and in dips. Those at the Fermi level are averaged over about 0.1 eV, so beside a steep edge they take in its tail.", "The rest of the states lies in shells that aren't named, such as most elements' outer s, or in no orbital, as between the atoms. Most metals' empty p shells aren't projected on, so their neighbours' counts and shares take in part of that weight.", "The remaining notes are on the crystal's structure and ground state.", "r²SCAN puts the magnetic metals Cr, Fe and Co too low in energy beside many of their compounds, so one that has been made can seem unstable, most of all where that element is among its competing phases.", "r²SCAN can give a metal moments that are too large, or that the real one lacks, and can choose the wrong order."], "caution": "The crystal's structure or ground state is in some doubt; see the notes after the results.", "values": {"filled_shells": {"Cr 3d": {"electrons_per_atom": 4.9, "centre_eV": -2.0, "lower_mark_eV": -4.6, "upper_mark_eV": -0.3}, "Fe 3d": {"electrons_per_atom": 6.4, "centre_eV": -4.0, "lower_mark_eV": -5.7, "upper_mark_eV": -1.6}, "Rh 4d": {"electrons_per_atom": 8.4, "centre_eV": -3.14, "lower_mark_eV": -5.3, "upper_mark_eV": -1.3}}, "states_at_the_fermi_level_per_eV_per_atom": 0.58, "mean_states_per_eV_per_atom_in_ranges_from_the_fermi_level": {"−1.5 to 0 eV": 0.77, "−0.3 to 0 eV": 0.55, "0 to 0.3 eV": 0.7, "0 to 1.5 eV": 1.14}, "shares_at_the_fermi_level_percent": {"Rh 4d": 30, "Cr 3d": 29, "Fe 3d": 29, "the rest": 12}, "states_at_the_fermi_level_per_eV_per_atom_of_its_element": {"Cr 3d": 1.35, "Fe 3d": 0.44, "Rh 4d": 0.35}}, "structure": {"cell": {"a": 4.231, "c": 6.06}, "sites": [["Cr", "1a", 0, 0, 0], ["Fe", "1b", 0, 0, 0.5], ["Fe", "1c", 0.5, 0.5, 0], ["Fe", "1d", 0.5, 0.5, 0.5], ["Rh", "4i", 0, 0.5, 0.2568]], "relaxed_in": "r²SCAN", "starting_structure": "a calculated one from the Alexandria database"}, "ground_state": {"method": "r²SCAN", "program": "our DFT code", "energy_above_hull_meV_per_atom": 33, "magnetic_order": "ferrimagnetic"}, "notes_on_the_results": {"notes": ["Within 1.5 eV of the Fermi level the density of states, per eV and atom and averaged over about 0.1 eV, is highest (1.44) at +1.05 eV. Within 1.5 eV of the Fermi level it is lowest (0.51) at −0.15 eV.", "The remaining notes are on the crystal's structure and ground state.", "The crystal's relaxation moved far from the starting structure.", "The crystal's relaxation began in space group Pmma with 16 atoms in the primitive cell, and ended within 0.03 Å of the higher symmetry of space group P4/mmm.", "In its magnetic order, a distortion shifts atoms by up to 0.06 Å, which is averaged out in the structure that is given.", "The ground state leaves out spin–orbit coupling, which is strong on Rh, and can change or remove the moments, and with them the order and any gap."]}, "run_times": {"this_property": ["Our DFT code, r²SCAN single point with density of states (16 atoms, 270 k-points, 1,408-point k-mesh for the density of states, spin-polarised): 2.6 min on 16 vCPUs (AMD EPYC)."]}}